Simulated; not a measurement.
{"formula": "Rb3NaU3S8", "space_group": "R-3m", "property": "Bader charges", "method": {"name": "r²SCAN+rVV10, with Bader's analysis of the density", "program": "our DFT code", "known_error": "In our tests on over 100 crystals, our DFT code's and VASP's mean charges of an element differed by 0.01 e in the median, and by about 0.3 e at most, in perchlorates, where our DFT code's match a calculation with all the electrons."}, "notes": ["Sites are numbered by element in the order of the structure's list, and are given only where an element's atoms differ by 0.05 e or more.", "A Bader charge is not an oxidation state: in a salt it's usually smaller, and in an alloy it also counts how the atoms share the space.", "Our own script averages the atoms' charges, and gives any maximum of the density on a bond between two like atoms of a non-metal or metalloid to those atoms.", "The values leave out spin–orbit coupling.", "The remaining notes are on the crystal's structure and ground state.", "A partly filled 5f shell has several states in r²SCAN, and a calculation can end in one that is up to 0.1 eV per atom above the lowest, with another gap and another ranking of the magnetic orders.", "The ground state's moments on uranium are the spins alone, without the orbital moments that spin–orbit coupling brings. The real moments on uranium, and their order, may be quite different, or they may vanish.", "r²SCAN puts the filled 5f levels of uranium too high and the empty ones too low, so the real gap may be much wider than r²SCAN's.", "r²SCAN+rVV10 can choose the wrong magnetic order, or give one to a crystal that really has none."], "caution": "The crystal's structure or ground state is in some doubt; see the notes after the results.", "values": {"mean_charges_e": {"Rb": 0.82, "Na": 0.86, "U": 2.11, "S": -1.2}, "charges_of_unlike_sites_e": {"S1": -1.25, "S2": -1.19}, "mean_basin_volumes_Å3": {"Rb": 28.7, "Na": 9.1, "U": 19.9, "S": 33.7}}, "structure": {"cell": {"a": 8.135, "c": 22.718}, "sites": [["Rb", "9d", 0.5, 0, 0.5], ["Na", "3a", 0, 0, 0], ["U", "9e", 0.5, 0, 0], ["S", "6c", 0, 0, 0.2682], ["S", "18h", 0.1558, 0.8442, 0.6034]], "relaxed_in": "r²SCAN+rVV10", "starting_structure": "a calculated one from the Alexandria database"}, "ground_state": {"method": "r²SCAN+rVV10", "program": "our DFT code", "energy_above_hull_meV_per_atom": 27, "magnetic_order": "ferromagnetic", "kind_of_order_is_decided_in_this_method": false}, "notes_on_the_results": {"notes": ["The basins leave out 2% of the cell, where the density is under 0.001 electrons per bohr³.", "The remaining notes are on the crystal's structure and ground state.", "The magnetic order is undecided, since the lowest states are too close to rank with confidence."]}, "run_times": {"this_property": ["Our DFT code, r²SCAN+rVV10 single point with Bader charges (15 atoms, 98 k-points, spin-polarised): 92 s on 16 vCPUs (Intel Xeon)."]}}